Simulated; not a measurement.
{"formula": "CsCaNpCl6", "space_group": "P-31c", "property": "magnetic ground state among collinear orders", "method": {"name": "r²SCAN+U (U = 1 eV on Np)", "program": "dft", "known_error": "Our tests don't give its error for the magnetic order of a compound of Np or Pu, and it can choose the wrong order, or give one to a crystal that really has none."}, "notes": ["The moments are spins alone, and a site's is that within a sphere whose radius is about 0.4 of its atom's shortest bond.", "The values with spin–orbit coupling rest on a further run, with no atom moved and the spins started along c. All the others leave it out. A small change in an actinide's spin doesn't show that the coupling matters little.", "The moments on neptunium are the spins alone, without the orbital moment, which opposes the spin and is usually as large or larger. The real moments on neptunium, and their order, may be quite different, or they may vanish.", "This is the lowest state found from six collinear starts.", "With spin–orbit coupling a gap in r²SCAN+U is usually too narrow, so it needn't be nearer the real one than the gap without."], "caution": "Some of these results are doubtful; see the notes after them.", "values": {"magnetic_order": "ferromagnetic", "kind_of_order_is_decided_in_this_method": false, "net_moment_μB_per_formula_unit": 4.0, "magnetisation_T": 0.14, "site_moments_μB": {"Np": 3.7}, "with_spin_orbit": {"sizes_of_spin_moments_μB": {"Np": 3.57}, "net_spin_moment_μB_per_formula_unit": 3.88}, "without_it_on_the_same_k_points": {"sizes_of_spin_moments_μB": {"Np": 3.7}, "net_spin_moment_μB_per_formula_unit": 4.0}}, "structure": {"cell": {"a": 7.278, "c": 14.944}, "sites": [["Cs", "2b", 0, 0, 0], ["Ca", "2c", "1/3", "2/3", 0.25], ["Np", "2d", "2/3", "1/3", 0.25], ["Cl", "12i", -0.0028, 0.3742, 0.6476]], "relaxed_in": "r²SCAN+U (U = 1 eV on Np)", "starting_structure": "a calculated one from the Alexandria database"}, "ground_state": {"method": "r²SCAN+U", "program": "dft", "energy_above_hull_meV_per_atom": 49}, "notes_on_the_results": {"notes": ["The magnetic order is undecided, since the lowest states are too close to rank with confidence. One of them has opposed spins and no net moment, and the values are for another. The spins lie 7.3 Å or more apart and hardly couple, so they would be paramagnetic at all but the lowest temperatures.", "The electrons with a U may settle in several states, and this is the lowest that a search found in this cell."]}}